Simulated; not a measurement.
{"material": "amorphous SiO₂/largely crystalline HfO₂ with an oxide layer of 50% Ce and 50% Li", "family": "dipole layers between amorphous silica and largely crystalline hafnia", "design": {"dopant": "Li", "codopant": "Ce", "share": 50}, "added_cations_1e14_per_cm2": {"Ce": 3.63, "Li": 3.63}, "method": "Learned potentials made this structure. NEP89 quenched the two films, and PET-MAD relaxed them, and then, with every mass set to 25 u, melted the middle of the stack at 5000 K, held it at 3200 K for 4.5 ps, cooled it to 1400 K in 9 ps and then to 100 K, and relaxed it. r²SCAN at 500 eV (PAW, Γ point, dipole correction) then relaxed it for up to 12 steps, towards 0.12 eV/Å. Atoms tagged 0 stayed where the potentials put them, and those tagged 2 moved as one body. The undoped stacks' and crystalline oxides' values were calculated beforehand in the DFT code, with the same PAW files. A threshold shift is the vacuum step of a blank, which is the same stack with a layer of HfO₂, less this stack's.", "check_against_measurements": "This method missed its check: for six elements, differences between mean shifts were 0.32 V off, where 0.25 was allowed and predicting no change gives 0.44. That supports a large change's direction, and not its size. The other quantities are unchecked. No measured shift was compared for Ce. No measured shift was compared for Li.", "limits": "There is no silicon channel, gate metal or fixed charge, and the layer was put at the interface by hand. The potentials have no explicit long-range electrostatics. PET-MAD's energies favour large dipoles more than r²SCAN's do, so it probably exaggerates differences between layers. The slab's free faces can set its gap. The melt's height is fixed by an assumed volume for each oxide, which the added thickness mostly repeats.", "note": "This is one small glass. Its step scatters from glass to glass by 0.6 to 1.2 V, depending on the layer, so only the mean of many is a prediction. A state's shares are as the DFT code divides it among the atoms, and another division would give other shares.", "zero_of_the_shifts": "The blank only adds HfO₂ to HfO₂, which should shift nothing, yet its vacuum step lies 0.26 ± 0.05 V from that of the stack with no layer, for an unknown cause. So the zero of these shifts is unsure by about that much, and those from the blank were mostly more negative than the measured ones.", "threshold_shift_of_all_cells_V": {"mean": -0.729, "standard_error": 0.064, "cells": 121, "mean_from_the_stack_with_no_layer": -0.467}, "r2SCAN": {"vacuum_step_hafnia_less_silica_eV": -1.031, "slab_gap_eV": 1.463, "highest_filled_state_shares": {"Si": 0.0, "O": 0.95, "Hf": 0.05, "Ce": 0.0, "Li": 0.0}, "lowest_empty_state_shares": {"Si": 0.0, "O": 0.04, "Hf": 0.0, "Ce": 0.96, "Li": 0.0}, "threshold_shift_V": -0.944, "largest_force_left_eV_per_angstrom": 0.087, "dopants": {"Ce": {"effective_coordination_number": 4.67, "oxygen_bond_angstrom": 2.209, "share_of_its_oxygens_on_Si": 0.72, "share_of_its_oxygens_on_Hf": 0.28}, "Li": {"effective_coordination_number": 3.54, "oxygen_bond_angstrom": 1.945, "share_of_its_oxygens_on_Si": 0.6, "share_of_its_oxygens_on_Hf": 0.6}}, "Si_O_Si_bridges": 38, "oxygens_on_one_Si": 20, "O_O_bonds": 0}, "structure_from_the_learned_potentials": {"cell_angstrom": [10.5, 10.5, 29.0], "elements": "Si Si O O O Si O Si Si O O Si O O Si O O O O O O Si O O Si Si Si Si O O O Si O O O O Si O Si O O O O O Si O O O Si O O Si O Si O O Si O O O Si O Si O O O O O Si O Si O O O O Hf O Hf O Hf O O Hf O Hf Hf O O Hf O O O Hf O Hf O Hf O O O Hf O Hf O Hf Hf O Hf O O O O O O O O O O O O Hf O O O O Hf Hf O O Hf O O O Hf Hf Hf O Hf O O Hf O O O O O O O O O O Ce O Ce O Li Li O Ce Ce Li Li", "tags": "011011000100011110110110101111011001110111111100100100111010000011000100212111112222122221121212211111221112212111212121221212121222212221112211111111111111111111", "positions_angstrom": [[5.265, 9.789, 6.472], [7.46, 5.821, 9.495], [8.286, 0.81, 15.283], [4.364, 3.748, 6.877], [5.947, 1.868, 13.602], [5.141, 7.412, 11.024], [2.082, 4.79, 7.528], [4.171, 7.804, 8.486], [0.012, 1.104, 7.199], [2.772, 0.524, 10.172], [4.382, 6.175, 8.205], [0.307, 8.926, 6.208], [2.952, 1.602, 7.682], [2.455, 7.161, 13.443], [10.053, 7.806, 11.39], [4.557, 3.878, 10.8], [8.482, 5.298, 10.632], [5.263, 8.869, 7.85], [1.183, 4.587, 14.527], [7.545, 0.221, 12.317], [6.665, 4.502, 8.998], [1.976, 8.702, 13.095], [1.792, 2.929, 9.42], [0.81, 10.486, 6.311], [9.286, 6.882, 14.749], [8.231, 9.89, 6.445], [9.448, 1.452, 16.212], [4.085, 4.88, 11.997], [5.189, 4.931, 13.162], [2.875, 1.746, 12.495], [0.596, 0.721, 8.698], [6.373, 1.333, 12.124], [5.648, 8.629, 15.752], [3.448, 6.298, 5.837], [4.139, 8.991, 5.546], [4.033, 6.302, 11.275], [3.466, 0.491, 11.653], [6.767, 2.541, 11.055], [2.056, 1.378, 9.016], [1.43, 9.309, 14.491], [9.402, 8.337, 9.989], [0.407, 0.992, 15.607], [6.456, 6.915, 10.164], [3.601, 0.569, 15.479], [10.063, 4.919, 10.567], [5.067, 0.58, 11.478], [1.498, 8.148, 5.417], [10.365, 4.466, 9.004], [1.51, 5.814, 13.536], [6.758, 9.815, 5.786], [2.825, 8.132, 7.627], [5.87, 3.364, 9.963], [8.307, 6.558, 8.297], [2.994, 7.885, 6.02], [4.251, 8.315, 10.005], [0.773, 8.735, 11.98], [3.463, 5.194, 16.706], [8.932, 0.849, 6.836], [9.256, 1.029, 17.803], [9.318, 9.075, 5.519], [3.603, 5.219, 7.097], [0.397, 2.699, 7.089], [4.455, 2.186, 7.484], [5.073, 0.924, 6.647], [4.56, 4.763, 17.853], [0.246, 6.363, 11.014], [5.297, 2.321, 8.883], [10.45, 8.149, 7.626], [1.056, 3.74, 8.198], [5.726, 8.033, 12.378], [9.045, 8.014, 8.456], [8.076, 9.159, 7.878], [2.127, 5.694, 23.523], [3.89, 2.354, 19.044], [9.123, 5.694, 23.52], [9.117, 8.088, 17.354], [7.447, 4.387, 17.949], [3.793, 5.942, 19.467], [2.086, 7.038, 19.857], [7.398, 0.307, 19.323], [9.116, 2.885, 23.579], [2.122, 0.444, 23.529], [0.374, 1.736, 23.157], [0.378, 0.482, 21.574], [9.155, 3.238, 18.404], [9.13, 9.573, 22.06], [9.128, 0.445, 23.531], [0.373, 3.208, 21.771], [3.875, 6.984, 23.156], [5.736, 2.809, 16.211], [0.468, 9.243, 17.635], [5.624, 8.134, 23.583], [7.292, 5.835, 19.291], [5.62, 0.443, 23.516], [1.968, 10.289, 16.221], [7.383, 0.477, 21.573], [2.126, 4.321, 22.052], [9.082, 4.638, 19.961], [2.235, 4.433, 19.898], [9.071, 8.488, 15.186], [5.751, 3.077, 18.229], [3.732, 9.323, 17.79], [9.12, 4.319, 22.054], [7.361, 5.73, 21.573], [0.486, 5.897, 19.52], [3.866, 0.311, 19.211], [2.124, 9.916, 19.939], [5.618, 4.324, 22.056], [2.127, 2.886, 23.58], [7.548, 9.482, 17.765], [2.125, 8.136, 23.582], [5.64, 9.797, 19.856], [9.414, 7.063, 19.058], [7.821, 6.3, 14.373], [7.379, 8.454, 21.771], [7.449, 2.267, 19.23], [5.62, 5.692, 23.534], [9.142, 9.912, 19.927], [3.863, 0.475, 21.568], [0.326, 2.244, 19.313], [5.626, 9.565, 22.052], [5.618, 2.884, 23.58], [7.257, 7.051, 17.581], [3.876, 8.45, 21.763], [4.23, 5.785, 15.438], [3.87, 1.734, 23.149], [2.014, 3.052, 18.388], [3.872, 3.198, 21.755], [5.705, 4.552, 19.949], [7.374, 6.983, 23.158], [0.378, 8.454, 21.761], [0.379, 5.731, 21.568], [7.368, 3.204, 21.761], [0.379, 0.227, 19.246], [0.378, 6.988, 23.151], [2.127, 9.572, 22.054], [3.879, 5.727, 21.572], [5.76, 8.502, 17.77], [5.422, 7.111, 19.267], [2.743, 6.349, 17.601], [7.37, 1.738, 23.152], [9.13, 8.134, 23.583], [5.671, 0.866, 17.943], [2.567, 3.831, 16.63], [2.49, 4.782, 12.508], [3.15, 9.597, 12.452], [0.372, 4.474, 18.082], [0.006, 6.573, 13.667], [2.039, 0.988, 17.92], [10.49, 3.829, 11.66], [9.438, 3.065, 16.359], [5.758, 6.898, 14.356], [8.852, 8.2, 12.41], [1.142, 2.759, 13.114], [9.773, 6.436, 16.25], [2.208, 8.298, 18.504], [0.161, 4.677, 16.176], [10.407, 1.12, 12.74], [9.347, 10.119, 13.591], [5.696, 0.806, 15.57], [7.297, 8.939, 11.645], [5.673, 3.574, 14.369]]}, "structure_after_r2SCAN": {"cell_angstrom": [10.5, 10.5, 29.0], "elements": "Si Si O O O Si O Si Si O O Si O O Si O O O O O O Si O O Si Si Si Si O O O Si O O O O Si O Si O O O O O Si O O O Si O O Si O Si O O Si O O O Si O Si O O O O O Si O Si O O O O Hf O Hf O Hf O O Hf O Hf Hf O O Hf O O O Hf O Hf O Hf O O O Hf O Hf O Hf Hf O Hf O O O O O O O O O O O O Hf O O O O Hf Hf O O Hf O O O Hf Hf Hf O Hf O O Hf O O O O O O O O O O Ce O Ce O Li Li O Ce Ce Li Li", "tags": "011011000100011110110110101111011001110111111100100100111010000011000100212111112222122221121212211111221112212111212121221212121222212221112211111111111111111111", "positions_angstrom": [[5.265, 9.789, 6.472], [7.488, 5.809, 9.492], [8.454, 0.778, 15.108], [4.364, 3.748, 6.877], [6.166, 1.815, 13.444], [5.202, 7.396, 11.008], [2.082, 4.79, 7.528], [4.171, 7.804, 8.486], [0.012, 1.104, 7.199], [2.811, 0.528, 10.146], [4.382, 6.175, 8.205], [0.307, 8.926, 6.208], [2.952, 1.602, 7.682], [2.543, 7.142, 13.249], [10.118, 7.784, 11.318], [4.695, 3.756, 10.881], [8.502, 5.279, 10.64], [5.263, 8.869, 7.85], [1.309, 4.589, 14.46], [7.672, 0.117, 12.141], [6.665, 4.502, 8.998], [2.06, 8.678, 12.948], [1.796, 2.929, 9.421], [0.81, 10.486, 6.311], [9.441, 6.849, 14.607], [8.231, 9.89, 6.445], [9.616, 1.436, 16.025], [4.236, 4.811, 12.018], [5.347, 4.895, 13.179], [2.998, 1.721, 12.482], [0.596, 0.721, 8.698], [6.519, 1.246, 11.967], [5.914, 8.617, 15.618], [3.448, 6.298, 5.837], [4.139, 8.991, 5.546], [4.194, 6.2, 11.242], [3.561, 0.489, 11.591], [6.942, 2.451, 10.914], [2.056, 1.378, 9.016], [1.5, 9.271, 14.338], [9.371, 8.364, 9.989], [0.571, 0.992, 15.392], [6.531, 6.954, 10.148], [3.763, 0.468, 15.303], [10.09, 4.92, 10.558], [5.161, 0.547, 11.373], [1.498, 8.148, 5.417], [10.365, 4.466, 9.004], [1.643, 5.779, 13.428], [6.758, 9.815, 5.786], [2.825, 8.132, 7.627], [5.955, 3.316, 9.941], [8.307, 6.558, 8.297], [2.994, 7.885, 6.02], [4.256, 8.272, 10.019], [0.835, 8.747, 11.853], [3.588, 5.174, 16.538], [8.932, 0.849, 6.836], [9.484, 1.012, 17.612], [9.318, 9.075, 5.519], [3.603, 5.219, 7.097], [0.397, 2.699, 7.089], [4.455, 2.186, 7.484], [5.073, 0.924, 6.647], [4.802, 4.815, 17.601], [0.301, 6.376, 10.87], [5.297, 2.321, 8.883], [10.45, 8.149, 7.626], [1.056, 3.74, 8.198], [5.795, 8.028, 12.355], [9.045, 8.014, 8.456], [8.076, 9.159, 7.878], [2.448, 5.658, 23.306], [4.154, 2.332, 18.808], [9.443, 5.658, 23.303], [9.379, 8.074, 17.207], [7.716, 4.392, 17.736], [4.08, 5.92, 19.296], [2.422, 7.044, 19.745], [7.713, 0.311, 19.119], [9.436, 2.848, 23.362], [2.442, 0.407, 23.312], [0.694, 1.699, 22.94], [0.698, 0.446, 21.357], [9.406, 3.226, 18.212], [9.45, 9.537, 21.843], [9.448, 0.409, 23.314], [0.694, 3.172, 21.554], [4.195, 6.948, 22.939], [6.002, 2.813, 16.004], [0.758, 9.217, 17.433], [5.945, 8.097, 23.366], [7.598, 5.805, 19.104], [5.941, 0.407, 23.299], [2.091, 10.263, 16.035], [7.703, 0.44, 21.356], [2.446, 4.285, 21.835], [9.38, 4.607, 19.744], [2.522, 4.389, 19.69], [9.226, 8.454, 15.041], [6.001, 3.096, 18.01], [4.048, 9.266, 17.656], [9.441, 4.283, 21.837], [7.681, 5.694, 21.356], [0.86, 5.872, 19.276], [4.159, 0.293, 19.023], [2.426, 9.903, 19.731], [5.938, 4.287, 21.839], [2.448, 2.85, 23.363], [7.837, 9.467, 17.59], [2.445, 8.1, 23.364], [5.955, 9.781, 19.627], [9.748, 7.016, 18.863], [7.985, 6.21, 14.294], [7.7, 8.418, 21.554], [7.688, 2.268, 19.019], [5.941, 5.655, 23.317], [9.442, 9.871, 19.71], [4.183, 0.438, 21.351], [0.571, 2.21, 19.127], [5.946, 9.529, 21.835], [5.938, 2.848, 23.363], [7.536, 7.044, 17.436], [4.196, 8.414, 21.546], [4.207, 5.982, 15.305], [4.19, 1.698, 22.932], [2.253, 3.011, 18.181], [4.192, 3.162, 21.538], [5.985, 4.521, 19.718], [7.695, 6.947, 22.94], [0.698, 8.418, 21.544], [0.7, 5.695, 21.352], [7.688, 3.168, 21.544], [0.676, 0.209, 19.084], [0.698, 6.951, 22.934], [2.447, 9.536, 21.837], [4.2, 5.691, 21.355], [6.046, 8.503, 17.665], [5.699, 7.085, 19.107], [2.761, 6.195, 17.523], [7.691, 1.701, 22.935], [9.45, 8.098, 23.366], [5.943, 0.859, 17.718], [2.846, 3.732, 16.41], [2.634, 4.718, 12.474], [3.248, 9.572, 12.343], [0.634, 4.402, 17.857], [0.137, 6.527, 13.504], [2.271, 0.963, 17.713], [10.563, 3.904, 11.702], [9.597, 3.046, 16.139], [5.921, 6.87, 14.301], [8.945, 8.111, 12.391], [1.24, 2.73, 13.1], [9.996, 6.424, 16.088], [2.502, 8.263, 18.321], [0.27, 4.682, 16.024], [10.551, 1.107, 12.582], [9.48, 10.084, 13.432], [5.856, 0.78, 15.41], [7.428, 8.826, 11.508], [6.194, 3.521, 14.195]]}, "run_times": ["melt and quench of 2 cells with the learned potential PET-MAD, 64 runs (162 atoms): 2,129 to 5,358 s each on 4 vCPUs (AMD EPYC, Intel Xeon).", "r²SCAN relaxation, 128 runs (162 atoms): 332 to 5,263 s each on 16 vCPUs (AMD EPYC, Intel Xeon).", "HSE06 single point, 4 runs (162 atoms): 456 to 1,578 s each on 16 vCPUs (AMD EPYC, Intel Xeon)."]}